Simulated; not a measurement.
{"material": "amorphous SiO₂/largely crystalline HfO₂ with an oxide layer of B", "family": "dipole layers between amorphous silica and largely crystalline hafnia", "design": {"dopant": "B", "codopant": null, "share": 50}, "added_cations_1e14_per_cm2": {"B": 7.26}, "method": "Learned potentials made this structure. NEP89 quenched the two films, and PET-MAD relaxed them, and then, with every mass set to 25 u, melted the middle of the stack at 5000 K, held it at 3200 K for 4.5 ps, cooled it to 1400 K in 9 ps and then to 100 K, and relaxed it. r²SCAN at 500 eV (PAW, Γ point, dipole correction) then relaxed it for up to 12 steps, towards 0.12 eV/Å. Atoms tagged 0 stayed where the potentials put them, and those tagged 2 moved as one body. A threshold shift is the vacuum step of a blank, which is the same stack with a layer of HfO₂, less this stack's.", "check_against_measurements": "This method missed its check: for six elements, differences between mean shifts were 0.32 V off, where 0.25 was allowed and predicting no change gives 0.44. That supports a large change's direction, and not its size. The other quantities are unchecked. No measured shift was compared for B.", "limits": "There is no silicon channel, gate metal or fixed charge, and the layer was put at the interface by hand. The potentials have no explicit long-range electrostatics. PET-MAD's energies favour large dipoles more than r²SCAN's do, so it probably exaggerates differences between layers. The slab's free faces can set its gap.", "note": "This is one small glass. Its step scatters by about 0.8 V from glass to glass, so only the mean of many is a prediction. A state's shares are as the DFT code divides it among the atoms, and another division would give other shares.", "caution": "Some of these results are doubtful; see the notes after them.", "zero_of_the_shifts": "The blank only adds HfO₂ to HfO₂, which should shift nothing, yet its vacuum step lies 0.26 ± 0.05 V from that of the stack with no layer, for an unknown cause. So the zero of these shifts is unsure by about that much, and those from the blank were mostly more negative than the measured ones. This layer's mean shift is negative from the blank and positive from the stack with no layer, so the calculation doesn't show which way it moves a threshold.", "threshold_shift_of_all_cells_V": {"mean": -0.07, "standard_error": 0.08, "cells": 127, "mean_from_the_stack_with_no_layer": 0.189}, "r2SCAN": {"vacuum_step_hafnia_less_silica_eV": -0.56, "slab_gap_eV": 4.208, "highest_filled_state_shares": {"O": 0.96, "Si": 0.0, "Hf": 0.04, "B": 0.0}, "lowest_empty_state_shares": {"O": 0.46, "Si": 0.01, "Hf": 0.51, "B": 0.02}, "threshold_shift_V": -0.901, "largest_force_left_eV_per_angstrom": 0.079, "dopants": {"B": {"effective_coordination_number": 2.95, "oxygen_bond_angstrom": 1.373, "share_of_its_oxygens_on_Si": 0.38, "share_of_its_oxygens_on_Hf": 0.67}}, "Si_O_Si_bridges": 40, "oxygens_on_one_Si": 16, "O_O_bonds": 0}, "structure_from_the_learned_potentials": {"cell_angstrom": [10.5, 10.5, 29.0], "elements": "O Si O O O O O O O O O O O Si Si Si O O Si Si O O O O Si Si O Si Si O Si O Si O O O O Si O Si Si O O O Si O O O O O Si O O O O O O O Si O Si O Si O O Si Si Si Si O O O Hf O O Hf Hf O O O O O O O O O O O O Hf O O O Hf O Hf O O O O O O Hf O Hf O O Hf Hf Hf O O Hf O O O Hf Hf O O O O Hf O Hf Hf O Hf O Hf O Hf O O Hf Hf O O O Hf O O O Hf B B O O O O B B O B B O O O B O O O O B", "tags": "01100111000100001100110111110001100100111000001010010110000111100011001111121122222111212221111211212221112211212222112211212122112221122211121211111111111111111111", "positions_angstrom": [[9.02, 7.674, 6.335], [8.358, 8.195, 12.478], [3.122, 6.259, 15.587], [6.569, 7.898, 8.945], [5.704, 0.952, 7.987], [2.187, 4.892, 13.433], [7.111, 7.291, 13.068], [3.985, 9.364, 12.323], [7.184, 9.766, 6.397], [5.627, 4.313, 5.769], [6.888, 3.154, 7.654], [2.576, 1.907, 9.855], [9.786, 10.264, 6.295], [10.114, 6.482, 6.673], [3.222, 9.884, 6.615], [6.782, 3.162, 6.026], [1.474, 8.706, 12.924], [1.689, 0.636, 15.439], [4.653, 4.762, 7.035], [9.652, 3.538, 6.31], [5.535, 5.673, 10.487], [2.818, 7.355, 11.058], [3.261, 10.345, 8.167], [5.915, 2.91, 9.985], [6.029, 6.557, 14.027], [2.023, 6.307, 10.088], [2.06, 9.869, 10.508], [2.552, 8.832, 11.709], [9.175, 4.836, 8.932], [6.327, 1.685, 5.535], [5.993, 0.391, 6.463], [7.194, 10.215, 10.246], [4.902, 10.404, 13.181], [0.166, 2.249, 6.168], [3.303, 5.57, 6.61], [1.524, 3.164, 11.934], [5.41, 5.811, 8.001], [2.508, 6.942, 7.027], [5.885, 0.764, 12.22], [5.504, 4.121, 11.021], [7.743, 8.83, 9.629], [2.224, 7.022, 8.62], [3.272, 8.268, 6.535], [9.987, 6.098, 8.265], [8.67, 9.215, 6.826], [1.891, 0.118, 5.994], [8.385, 7.946, 10.85], [4.352, 3.371, 7.871], [8.337, 1.711, 11.686], [10.084, 5.055, 5.863], [0.534, 0.724, 6.697], [9.684, 4.316, 10.381], [1.067, 7.062, 6.316], [3.927, 0.91, 13.997], [6.646, 4.102, 12.17], [8.748, 9.251, 8.447], [8.274, 3.358, 5.454], [9.363, 3.619, 7.893], [5.638, 2.512, 8.46], [4.049, 3.6, 11.495], [7.387, 0.406, 11.7], [4.629, 6.022, 13.388], [2.631, 3.298, 10.735], [4.597, 10.316, 5.895], [0.81, 0.624, 8.327], [6.348, 6.304, 9.201], [3.27, 0.398, 15.397], [3.465, 5.304, 14.324], [2.168, 0.381, 9.217], [7.698, 5.417, 9.196], [0.847, 3.053, 14.199], [2.418, 4.717, 9.909], [0.125, 7.516, 16.961], [0.323, 5.991, 18.529], [2.035, 8.146, 17.739], [2.042, 0.838, 23.114], [9.297, 10.027, 19.251], [7.173, 9.189, 19.539], [3.791, 7.236, 23.545], [3.791, 10.044, 23.486], [7.29, 10.045, 23.494], [7.293, 1.987, 23.544], [3.792, 4.794, 23.491], [5.198, 6.448, 17.706], [7.515, 3.737, 19.909], [8.686, 4.154, 17.565], [9.032, 4.841, 21.538], [3.911, 1.339, 16.588], [9.04, 7.562, 21.73], [9.041, 0.84, 23.116], [5.54, 10.089, 21.532], [5.683, 1.51, 19.035], [3.256, 0.634, 18.751], [1.915, 9.584, 19.307], [0.255, 8.699, 19.982], [2.042, 6.088, 23.118], [6.708, 5.357, 14.873], [5.514, 7.67, 15.133], [9.03, 10.089, 21.532], [9.3, 1.595, 15.796], [7.289, 4.796, 23.499], [5.54, 4.84, 21.537], [5.543, 0.839, 23.117], [3.528, 4.892, 18.468], [7.161, 2.543, 18.391], [0.578, 8.126, 15.111], [3.791, 1.984, 23.544], [0.292, 3.425, 22.018], [0.664, 2.184, 15.951], [1.553, 4.366, 18.55], [2.039, 4.836, 21.535], [9.55, 5.979, 16.227], [3.793, 8.674, 22.015], [2.042, 2.31, 21.726], [5.542, 7.561, 21.732], [2.039, 10.085, 21.531], [3.792, 7.775, 16.732], [9.02, 5.064, 19.481], [0.289, 10.044, 23.483], [0.292, 7.236, 23.544], [3.76, 8.89, 19.951], [0.25, 3.692, 19.842], [0.292, 8.673, 22.014], [2.108, 2.474, 17.632], [7.292, 3.43, 22.021], [7.066, 7.927, 17.887], [7.293, 7.238, 23.546], [3.792, 3.425, 22.018], [0.417, 4.094, 16.797], [8.416, 3.461, 12.544], [0.293, 1.985, 23.543], [9.04, 6.091, 23.121], [5.544, 2.312, 21.732], [7.827, 6.494, 18.997], [5.249, 10.148, 19.384], [5.543, 6.09, 23.122], [9.042, 2.313, 21.73], [0.29, 4.795, 23.489], [5.257, 8.968, 17.742], [5.936, 3.699, 15.521], [5.598, 4.1, 17.457], [2.042, 7.559, 21.728], [9.148, 8.577, 17.775], [7.291, 8.679, 22.018], [1.519, 3.701, 13.213], [10.242, 5.216, 11.318], [3.533, 9.343, 15.606], [7.824, 2.883, 14.384], [8.484, 1.215, 18.742], [0.508, 0.21, 18.455], [8.106, 2.086, 15.493], [6.305, 8.862, 15.178], [5.944, 9.83, 14.299], [4.764, 5.156, 17.937], [0.455, 8.235, 13.759], [9.773, 4.961, 12.56], [0.577, 6.197, 10.882], [4.138, 3.909, 14.863], [9.668, 4.777, 16.816], [7.319, 8.837, 16.028], [9.749, 7.866, 13.176], [8.069, 9.782, 12.66], [6.99, 2.056, 16.312], [3.109, 1.513, 17.713]]}, "structure_after_r2SCAN": {"cell_angstrom": [10.5, 10.5, 29.0], "elements": "O Si O O O O O O O O O O O Si Si Si O O Si Si O O O O Si Si O Si Si O Si O Si O O O O Si O Si Si O O O Si O O O O O Si O O O O O O O Si O Si O Si O O Si Si Si Si O O O Hf O O Hf Hf O O O O O O O O O O O O Hf O O O Hf O Hf O O O O O O Hf O Hf O O Hf Hf Hf O O Hf O O O Hf Hf O O O O Hf O Hf Hf O Hf O Hf O Hf O O Hf Hf O O O Hf O O O Hf B B O O O O B B O B B O O O B O O O O B", "tags": "01100111000100001100110111110001100100111000001010010110000111100011001111121122222111212221111211212221112211212222112211212122112221122211121211111111111111111111", "positions_angstrom": [[9.02, 7.674, 6.335], [8.386, 8.273, 12.42], [3.143, 6.435, 15.48], [6.569, 7.898, 8.945], [5.704, 0.952, 7.987], [2.14, 4.96, 13.428], [7.109, 7.378, 12.944], [4.045, 9.425, 12.225], [7.184, 9.766, 6.397], [5.627, 4.313, 5.769], [6.888, 3.154, 7.654], [2.57, 1.906, 9.873], [9.786, 10.264, 6.295], [10.114, 6.482, 6.673], [3.222, 9.884, 6.615], [6.782, 3.162, 6.026], [1.522, 8.753, 12.83], [1.772, 0.871, 15.326], [4.653, 4.762, 7.035], [9.652, 3.538, 6.31], [5.533, 5.672, 10.48], [2.889, 7.361, 11.031], [3.261, 10.345, 8.167], [5.914, 2.92, 9.976], [6.002, 6.661, 13.888], [2.06, 6.315, 10.091], [2.062, 9.853, 10.465], [2.615, 8.848, 11.65], [9.175, 4.836, 8.932], [6.327, 1.685, 5.535], [5.993, 0.391, 6.463], [7.187, 10.241, 10.181], [4.93, 10.521, 13.044], [0.166, 2.249, 6.168], [3.303, 5.57, 6.61], [1.514, 3.202, 11.953], [5.41, 5.811, 8.001], [2.508, 6.942, 7.027], [5.922, 0.87, 12.085], [5.508, 4.12, 11.022], [7.736, 8.841, 9.613], [2.224, 7.022, 8.62], [3.272, 8.268, 6.535], [9.987, 6.098, 8.265], [8.67, 9.215, 6.826], [1.891, 0.118, 5.994], [8.43, 7.983, 10.805], [4.352, 3.371, 7.871], [8.389, 1.772, 11.565], [10.084, 5.055, 5.863], [0.534, 0.724, 6.697], [9.705, 4.352, 10.384], [1.067, 7.062, 6.316], [3.95, 1.07, 13.789], [6.674, 4.107, 12.145], [8.748, 9.251, 8.447], [8.274, 3.358, 5.454], [9.363, 3.619, 7.893], [5.638, 2.512, 8.46], [4.059, 3.594, 11.507], [7.424, 0.478, 11.604], [4.596, 6.118, 13.265], [2.63, 3.301, 10.762], [4.597, 10.316, 5.895], [0.81, 0.624, 8.327], [6.348, 6.304, 9.201], [3.345, 0.621, 15.232], [3.448, 5.425, 14.248], [2.168, 0.381, 9.217], [7.698, 5.417, 9.196], [0.742, 3.14, 14.194], [2.436, 4.721, 9.925], [0.21, 7.742, 16.84], [0.455, 6.222, 18.346], [2.131, 8.388, 17.568], [2.155, 1.106, 22.877], [9.385, 10.285, 19.017], [7.294, 9.429, 19.318], [3.904, 7.505, 23.309], [3.904, 10.312, 23.25], [7.402, 10.314, 23.257], [7.405, 2.255, 23.308], [3.904, 5.063, 23.255], [5.338, 6.661, 17.494], [7.598, 4.008, 19.691], [8.78, 4.335, 17.335], [9.144, 5.109, 21.301], [4.049, 1.597, 16.362], [9.153, 7.831, 21.494], [9.153, 1.109, 22.88], [5.652, 10.357, 21.296], [5.78, 1.741, 18.856], [3.397, 0.868, 18.514], [2.031, 9.876, 19.066], [0.365, 9.01, 19.733], [2.154, 6.357, 22.882], [6.686, 5.472, 14.738], [5.476, 7.832, 14.921], [9.143, 10.358, 21.295], [9.306, 1.624, 15.692], [7.402, 5.065, 23.263], [5.653, 5.109, 21.3], [5.655, 1.108, 22.881], [3.674, 5.136, 18.303], [7.243, 2.78, 18.212], [0.635, 8.338, 15.006], [3.904, 2.253, 23.307], [0.405, 3.694, 21.782], [0.644, 2.26, 16.007], [1.695, 4.618, 18.379], [2.152, 5.105, 21.299], [9.687, 6.183, 16.07], [3.906, 8.943, 21.778], [2.155, 2.578, 21.49], [5.654, 7.83, 21.496], [2.151, 10.354, 21.294], [3.877, 7.983, 16.57], [9.132, 5.272, 19.262], [0.402, 10.313, 23.247], [0.405, 7.505, 23.307], [3.857, 9.14, 19.708], [0.356, 3.922, 19.618], [0.405, 8.942, 21.777], [2.278, 2.734, 17.484], [7.404, 3.698, 21.784], [7.178, 8.127, 17.671], [7.406, 7.507, 23.31], [3.905, 3.694, 21.781], [0.528, 4.272, 16.654], [8.483, 3.511, 12.454], [0.406, 2.254, 23.306], [9.153, 6.359, 22.885], [5.656, 2.581, 21.495], [7.978, 6.727, 18.775], [5.374, 10.367, 19.158], [5.655, 6.358, 22.885], [9.154, 2.582, 21.493], [0.403, 5.063, 23.252], [5.385, 9.19, 17.507], [5.958, 3.783, 15.353], [5.702, 4.302, 17.265], [2.154, 7.828, 21.492], [9.215, 8.842, 17.55], [7.404, 8.948, 21.781], [1.468, 3.761, 13.235], [10.255, 5.298, 11.304], [3.595, 9.569, 15.47], [7.883, 2.969, 14.277], [8.609, 1.506, 18.6], [0.601, 0.485, 18.121], [8.135, 2.158, 15.385], [6.339, 8.972, 14.977], [5.974, 10.004, 14.185], [4.896, 5.378, 17.744], [0.491, 8.352, 13.664], [9.768, 5.083, 12.538], [0.602, 6.252, 10.848], [4.144, 4.05, 14.789], [9.787, 4.962, 16.618], [7.409, 8.853, 15.748], [9.782, 7.962, 13.108], [8.098, 9.862, 12.576], [7.012, 2.156, 16.189], [3.271, 1.779, 17.506]]}, "notes_on_the_results": {"known_limit": "The melt's height was fixed by an assumed volume for each oxide, mostly near its crystal's, so the added thickness largely repeats that input, and says little about which volumes suit a glass. Also, the blank's own HfO₂ opens about two Si–O–Si bridges a cell, and leaves about four more oxygens on one Si, so a gain in bridges against the blank needn't mean that a layer makes any. "}, "run_times": ["melt and quench of 2 cells with the learned potential PET-MAD, 64 runs (164 atoms): 2,351 to 4,803 s each on 4 vCPUs (AMD EPYC, Intel Xeon).", "r²SCAN relaxation, 128 runs (164 atoms): 96 to 655 s each on 16 vCPUs (AMD EPYC, Intel Xeon).", "HSE06 single point, 4 runs (164 atoms): 414 to 902 s each on 16 vCPUs (AMD EPYC, Intel Xeon)."]}